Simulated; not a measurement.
{"formula": "Th2FeB10", "space_group": "Pbam", "property": "Mössbauer parameters", "of": {"nucleus": "57Fe"}, "method": {"name": "r²SCAN", "program": "dft", "known_error": "In our tests its isomer shifts missed 37 measured ones by 0.07 mm/s on average, and its splittings were typically a quarter off, but far more in FeSi, FeP and FeSe and where d orbitals are nearly degenerate."}, "notes": ["The parameters are for atoms at rest. Velocities are for the γ ray of 14.41 keV. The splitting has the sign of eQVzz, for the excited level's tabulated quadrupole moment Q of +160 mb (Stone, IAEA, INDC(NDS)-0833, 2021).", "The isomer shift is against α-iron, at room temperature, from the density at the nucleus by a straight line that is fitted to the measured shifts of 37 sites.", "Spin–orbit coupling is left out, which can move the gradients at and beside Th. In our tests it moved some heavy elements' by next to nothing, and Bi's in Bi₂Se₃ by over half."], "structure": {"cell": {"a": 5.625, "b": 11.232, "c": 4.18}, "sites": [["Th", "4g", 0.2108, 0.3695, 0], ["Fe", "2b", 0, 0, 0.5], ["B", "4h", 0.0391, 0.1873, 0.5], ["B", "4h", 0.1274, 0.5399, 0.5], ["B", "4h", 0.1485, 0.6969, 0.5], ["B", "8i", 0.2045, 0.1135, 0.2009]], "relaxed_in": "r²SCAN", "starting_structure": "a measured one from the Crystallography Open Database"}, "values": {"sites": {"Fe": {"isomer_shift_mm_per_s": -0.04, "quadrupole_splitting_mm_per_s": 0.47, "Vzz_1e21_V_per_m2": 2.67, "asymmetry": 0.53, "Vzz_axis": "at 42° to its shortest bond (to B)"}}}, "ground_state": {"method": "r²SCAN", "program": "dft", "energy_above_hull_meV_per_atom": 0, "magnetic_order": "none"}, "notes_on_the_results": {"notes": ["By Löwdin's projections, Fe's d orbitals hold 6.87 electrons, and dxy + dx²−y² − (dxz + dyz)/2 − dz² is +0.29, with z along the axis of Vzz. These counts move charge from anions to cations, so they compare only between sites with like neighbours, and to about 0.03 electron. A positive imbalance makes Vzz more positive, but uneven p orbitals, which aren't counted, often outweigh it."]}, "run_times": {"this_property": ["r²SCAN single point with electric field gradients, 2 runs (26 atoms): 11 s (192 k-points) and 14 s (378 k-points) on 16 vCPUs (AMD EPYC).", "r²SCAN single point (26 atoms, 378 k-points): 21 s on 16 vCPUs (AMD EPYC).", "Together these used 12 vCPU-minutes."]}}